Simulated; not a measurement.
{"formula": "AgBr", "space_group": "Fm-3m", "property": "the band gap in LAK, TASK, mTASK or HLE17, semilocal stand-ins for a hybrid", "method": {"name": "a meta-GGA made for gaps, starting from the crystal as relaxed in r²SCAN", "program": "VASP 6.6.1", "settings": {"functional": "LAK"}, "run_in": "LAK", "in_general": "Each meta-GGA is self-consistent on the ground state's structure and magnetic order, without spin–orbit coupling. In our tests against measured gaps, mean errors for s–p semiconductors and wide-gap insulators were: TASK +0.1 and −0.5 eV, mTASK +0.4 and +0.5, LAK −0.2 and −2.4, HLE17 −0.3 and −1.7, and r²SCAN −0.6 and −2.5. All were low for oxides with empty d shells, and TASK averaged −0.7 in oxides and fluorides. VASP gives the levels, and our own scripts find the band edges. Any check in GPAW calls Libxc through a wrapper of our own for LAK and HLE17, and makes some of its PAW files afresh."}, "values": {"band_gap_in_LAK_in_eV": 1.76, "excess_of_the_least_direct_gap_over_the_band_gap_in_LAK_in_eV": 1.88}, "structure": {"cell": {"a": 5.785}, "sites": [["Ag", "4a", 0, 0, 0], ["Br", "4b", 0.5, 0.5, 0.5]], "relaxed_in": "r²SCAN", "starting_structure": "a measured one from the Crystallography Open Database"}, "notes_on_the_results": {"notes": ["Band gap in LAK, by VASP, on the structure that r²SCAN gave: 1.76 eV, indirect, from L to Γ. The least direct gap is 3.65 eV, at a point near k = (0.06, 0.06, 0). Here k is in the reciprocal axes of the conventional cell.", "Band gap in r²SCAN itself, by our DFT code in the ground state: 1.29 eV, indirect, from L to Γ."]}, "run_times": {"this_calculation": ["VASP, LAK ground state and band-edge search (2 atoms, 6×6×6 k-mesh): 80 s on 16 vCPUs (AMD EPYC)."]}}